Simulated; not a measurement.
{"formula": "In0.378Al0.622As", "space_group": "F-43m", "property": "random alloy", "of": {"alloy": "In1-xAlxAs", "x": 0.622}, "method": {"name": "r²SCAN+rVV10 on a special quasirandom cell of 90 atoms, at 0 K and without the entropy of mixing; the gap is HSE06's without spin–orbit coupling, self-consistent on one k-point, plus what a dense mesh adds in the end members, and with degenerate band edges averaged", "program": "The DFT code, and icet 4.0 for the arrangement", "known_error": "In our tests on 14 alloys of tetrahedral semiconductors, the gap (with spin–orbit coupling, where that was calculated) was on average 0.2 eV narrower than the measured one (mostly at low temperature); outside the nitrides the bowing was on average 0.1 eV off, and usually too small; and six alloys' interaction parameters lay on average 0.03 eV from those fitted to phase diagrams, usually above."}, "notes": ["The gap with spin–orbit coupling is HSE06's, less the 0.10 eV that the coupling takes from the end members' gaps in r²SCAN+rVV10, in proportion.", "The distances are means over each shared site's 4 nearest atoms.", "The formation energy is relative to fcc In, fcc Al and grey As.", "Our list of phases has no other structure of this formula, so none was compared."], "values": {"band_gap_eV": 1.86, "band_gap_with_spin_orbit_eV": 1.76, "gap_type": "direct", "valence_top_at": "Γ", "conduction_bottom_at": "Γ", "gaps_to_the_conduction_edge_at_other_points_eV": {"X": 2.06}, "bowing_at_this_x_eV": 0.53, "end_members_gaps_in_this_structure_eV": {"InAs": 0.43, "AlAs": 2.08}, "mixing_energy_meV_per_atom": 10.4, "interaction_parameter_eV_per_shared_site": 0.088, "formation_energy_eV_per_atom": -0.504, "density_g_per_cm3": 4.56, "volume_Å3_per_atom": 24.58, "volume_above_vegards_law_percent": -0.4, "mean_nearest_neighbour_distances_Å": {"In–As": 2.61, "Al–As": 2.47}}, "structure": {"cell": {"a": 5.815}, "sites": [[{"In": 0.378, "Al": 0.622}, "4a", 0, 0, 0], ["As", "4c", 0.25, 0.25, 0.25]], "relaxed_in": "r²SCAN+rVV10", "starting_structure": "one between the relaxed InAs and AlAs, both begun in the structure of InAs, which is a measured one from the Crystallography Open Database"}, "ground_state": {"method": "r²SCAN+rVV10", "program": "dft", "energy_above_hull_meV_per_atom": 10}, "notes_on_the_results": {"notes": ["The bowing is of the gap at Γ, which is 0.43 eV in InAs and 2.93 in AlAs.", "The structure is the supercell's average, in InAs's symmetry, and the atoms lie up to 0.22 Å from its sites. A learned potential took the relaxation's first steps, and DFT finished it."]}, "run_times": {"this_property": ["The learned potential PET-MAD, first guess at the structure, which DFT may not use, 2 runs (2 atoms): 10 to 11 s each on 4 vCPUs.", "r²SCAN+rVV10 single point, 8 runs (2 atoms): from 2 s (6×6×6 k-mesh, light settings) to 12 s (6×6×6 k-mesh, spin-polarised) on 4 vCPUs, summing to 38 s.", "r²SCAN+rVV10 relaxation, 2 runs (2 atoms, 4 steps): 3 s (6×6×6 k-mesh) and 22 s (12×12×12 k-mesh) on 4 vCPUs.", "r²SCAN+rVV10 relaxation (90 atoms, 2×2×2 k-mesh, 4 steps): 5.6 min on 16 vCPUs (AMD EPYC).", "r²SCAN+rVV10 single point with band energies, 9 runs (2 atoms): from 1 s (6×6×6 k-mesh, bands at 12 k-points) to 5 s (7×7×7 k-mesh, bands at 8 k-points) on 4 vCPUs, summing to 22 s.", "r²SCAN+rVV10 single point with band energies (90 atoms, 1 k-point, bands at 8 k-points): 6.2 min on 16 vCPUs (AMD EPYC).", "The learned potential PET-MAD, relaxations of the shaken end members, with the choice of their supercell (90 atoms): 28 s on 4 vCPUs (Intel Xeon).", "HSE06 single point with band energies, 4 runs (2 atoms, bands at 3 k-points): from 7 s (45 k-points) to 27 s (7×7×7 k-mesh) on 16 vCPUs (AMD EPYC), summing to 64 s.", "icet and the learned potential PET-MAD, search for a special quasirandom structure, and its relaxation to start DFT from (90 atoms): 28 s on 4 vCPUs (Intel Xeon).", "r²SCAN+rVV10+SOC single point with band energies, 2 runs (2 atoms, 45 k-points, bands at 3 k-points): 5 to 7 s each on 4 vCPUs (AMD EPYC).", "HSE06 single point with unfolded bands (90 atoms, 1 k-point, bands at 3 k-points): 10 min on 32 vCPUs (AMD EPYC).", "Together these used 9.1 vCPU-hours.", "Its runs, timed or not, include those on its pure end members."]}}